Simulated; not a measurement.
{"formula": "Nd2Mn3Sb4S12", "space_group": "P-1", "property": "infrared spectrum", "method": {"name": "r²SCAN, from the harmonic vibrations at Γ and the Born charges, with those charges from Berry phases, and with the electronic permittivity in PBEsol+U (U = 3.9 eV on Mn)", "program": "our DFT code", "known_error": "In our tests of r²SCAN on 200 measured infrared and Raman lines of 41 crystals, half of the frequencies were within 1.6% and nine in ten within 7%, soft ones worst, but no intensity was compared with a measurement; none of those tests used our PAW files with 4f in the core or was on a magnet."}, "notes": ["By symmetry, the optical modes are 30Ag, seen in Raman spectra alone; and 30Au, seen in infrared spectra alone.", "Only a few kinds of bond are examined in naming a mode's motion, so it may also stretch others.", "The lines are at their harmonic, transverse frequencies. Stability away from Γ wasn't calculated. Intensities are areas, averaged over directions and for a mole of the formula as it's written. A relative one has the largest as 100, and is null where symmetry forbids the line. Only the main shares of the kinetic energy are given.", "The values leave out spin–orbit coupling.", "The remaining notes are on the crystal's structure and ground state.", "Nd is calculated as trivalent, with its 4f electrons held in the core, so their moment and levels are left out. Its PAW file is pslibrary's, regenerated with an added f projector that was set by agreement with VASP.", "The ground state's values with spin–orbit coupling are our DFT code's without it, plus the changes that VASP finds in r²SCAN, since our DFT code can't add it with our PAW files that hold 4f electrons in the core.", "r²SCAN can choose the wrong magnetic order, or give one to a crystal that really has none."], "caution": "Some of these results are doubtful; see the notes after them.", "values": {"infrared_active_lines": 30, "strongest_line_cm-1": 138, "its_intensity_km_per_mol": 1941, "total_intensity_km_per_mol": 13298, "highest_polar_longitudinal_frequency_cm-1": 340, "lines": [{"frequency_cm-1": 25, "symmetry": "Au", "relative_intensity": 12, "raman_active": false, "kinetic_energy": "Sb 90%"}, {"frequency_cm-1": 28, "symmetry": "Ag", "relative_intensity": null, "raman_active": true, "kinetic_energy": "Sb 92%"}, {"frequency_cm-1": 33, "symmetry": "Ag", "relative_intensity": null, "raman_active": true, "kinetic_energy": "Sb 88%"}, {"frequency_cm-1": 51, "symmetry": "Au", "relative_intensity": 5, "raman_active": false, "kinetic_energy": "Sb 37%, Mn 31%, S 23%"}, {"frequency_cm-1": 52, "symmetry": "Au", "relative_intensity": 35, "raman_active": false, "kinetic_energy": "Sb 58%, Nd 15%"}, {"frequency_cm-1": 56, "symmetry": "Ag", "relative_intensity": null, "raman_active": true, "kinetic_energy": "Sb 53%, Nd 19%, S 16%"}, {"frequency_cm-1": 64, "symmetry": "Au", "relative_intensity": 0, "raman_active": false, "kinetic_energy": "Mn 63%, S 17%"}, {"frequency_cm-1": 67, "symmetry": "Ag", "relative_intensity": null, "raman_active": true, "kinetic_energy": "Sb 46%, Nd 25%, S 15%"}, {"frequency_cm-1": 68, "symmetry": "Au", "relative_intensity": 15, "raman_active": false, "kinetic_energy": "Mn 69%, Nd 18%", "motion": "stretches Mn–S"}, {"frequency_cm-1": 74, "symmetry": "Ag", "relative_intensity": null, "raman_active": true, "kinetic_energy": "Sb 43%, Nd 28%, S 17%"}, {"frequency_cm-1": 78, "symmetry": "Au", "relative_intensity": 0, "raman_active": false, "kinetic_energy": "Mn 31%, S 25%, Nd 24%"}, {"frequency_cm-1": 79, "symmetry": "Ag", "relative_intensity": null, "raman_active": true, "kinetic_energy": "Nd 59%, Sb 25%"}, {"frequency_cm-1": 81, "symmetry": "Au", "relative_intensity": 3, "raman_active": false, "kinetic_energy": "Sb 41%, Mn 33%"}, {"frequency_cm-1": 86, "symmetry": "Ag", "relative_intensity": null, "raman_active": true, "kinetic_energy": "Mn 66%"}, {"frequency_cm-1": 96, "symmetry": "Au", "relative_intensity": 0, "raman_active": false, "kinetic_energy": "Sb 41%, Mn 26%, S 21%"}, {"frequency_cm-1": 97, "symmetry": "Ag", "relative_intensity": null, "raman_active": true, "kinetic_energy": "Sb 63%, Nd 25%"}, {"frequency_cm-1": 112, "symmetry": "Au", "relative_intensity": 5, "raman_active": false, "kinetic_energy": "Sb 44%, Nd 25%, S 18%"}, {"frequency_cm-1": 112, "symmetry": "Ag", "relative_intensity": null, "raman_active": true, "kinetic_energy": "Sb 33%, Nd 26%, Mn 23%"}, {"frequency_cm-1": 118, "symmetry": "Ag", "relative_intensity": null, "raman_active": true, "kinetic_energy": "Nd 35%, Sb 25%, Mn 22%"}, {"frequency_cm-1": 123, "symmetry": "Au", "relative_intensity": 10, "raman_active": false, "kinetic_energy": "Mn 52%, S 28%, Sb 17%"}, {"frequency_cm-1": 134, "symmetry": "Au", "relative_intensity": 98, "raman_active": false, "kinetic_energy": "S 40%, Mn 26%, Nd 21%"}, {"frequency_cm-1": 138, "symmetry": "Ag", "relative_intensity": null, "raman_active": true, "kinetic_energy": "Nd 31%, Mn 27%, Sb 21%"}, {"frequency_cm-1": 138, "symmetry": "Au", "relative_intensity": 100, "raman_active": false, "kinetic_energy": "S 74%, Nd 21%", "motion": "stretches Sb–S"}, {"frequency_cm-1": 147, "symmetry": "Ag", "relative_intensity": null, "raman_active": true, "kinetic_energy": "S 48%, Mn 38%"}, {"frequency_cm-1": 153, "symmetry": "Au", "relative_intensity": 43, "raman_active": false, "kinetic_energy": "S 54%, Mn 35%", "motion": "stretches Mn–S"}, {"frequency_cm-1": 157, "symmetry": "Au", "relative_intensity": 73, "raman_active": false, "kinetic_energy": "S 61%, Mn 19%"}, {"frequency_cm-1": 158, "symmetry": "Ag", "relative_intensity": null, "raman_active": true, "kinetic_energy": "S 84%", "motion": "stretches Sb–S"}, {"frequency_cm-1": 169, "symmetry": "Ag", "relative_intensity": null, "raman_active": true, "kinetic_energy": "S 71%", "motion": "stretches Sb–S"}, {"frequency_cm-1": 174, "symmetry": "Au", "relative_intensity": 20, "raman_active": false, "kinetic_energy": "S 68%"}, {"frequency_cm-1": 180, "symmetry": "Ag", "relative_intensity": null, "raman_active": true, "kinetic_energy": "S 77%"}, {"frequency_cm-1": 180, "symmetry": "Au", "relative_intensity": 50, "raman_active": false, "kinetic_energy": "S 83%"}, {"frequency_cm-1": 185, "symmetry": "Au", "relative_intensity": 28, "raman_active": false, "kinetic_energy": "S 80%", "motion": "stretches Sb–S"}, {"frequency_cm-1": 190, "symmetry": "Ag", "relative_intensity": null, "raman_active": true, "kinetic_energy": "S 92%"}, {"frequency_cm-1": 198, "symmetry": "Ag", "relative_intensity": null, "raman_active": true, "kinetic_energy": "S 95%"}, {"frequency_cm-1": 199, "symmetry": "Au", "relative_intensity": 27, "raman_active": false, "kinetic_energy": "S 59%, Mn 20%"}, {"frequency_cm-1": 201, "symmetry": "Au", "relative_intensity": 41, "raman_active": false, "kinetic_energy": "S 87%", "motion": "stretches Mn–S"}, {"frequency_cm-1": 203, "symmetry": "Ag", "relative_intensity": null, "raman_active": true, "kinetic_energy": "S 95%"}, {"frequency_cm-1": 204, "symmetry": "Au", "relative_intensity": 7, "raman_active": false, "kinetic_energy": "S 95%", "motion": "stretches Mn–S"}, {"frequency_cm-1": 211, "symmetry": "Ag", "relative_intensity": null, "raman_active": true, "kinetic_energy": "S 92%"}, {"frequency_cm-1": 215, "symmetry": "Ag", "relative_intensity": null, "raman_active": true, "kinetic_energy": "S 89%", "motion": "stretches Sb–S"}, {"frequency_cm-1": 218, "symmetry": "Au", "relative_intensity": 0, "raman_active": false, "kinetic_energy": "S 94%", "motion": "stretches Sb–S"}, {"frequency_cm-1": 226, "symmetry": "Ag", "relative_intensity": null, "raman_active": true, "kinetic_energy": "S 88%", "motion": "stretches Mn–S"}, {"frequency_cm-1": 229, "symmetry": "Au", "relative_intensity": 5, "raman_active": false, "kinetic_energy": "S 91%", "motion": "stretches Sb–S and Mn–S"}, {"frequency_cm-1": 234, "symmetry": "Ag", "relative_intensity": null, "raman_active": true, "kinetic_energy": "S 98%", "motion": "stretches Sb–S"}, {"frequency_cm-1": 237, "symmetry": "Au", "relative_intensity": 19, "raman_active": false, "kinetic_energy": "S 73%, Mn 21%"}, {"frequency_cm-1": 241, "symmetry": "Ag", "relative_intensity": null, "raman_active": true, "kinetic_energy": "S 94%", "motion": "stretches Sb–S and Mn–S"}, {"frequency_cm-1": 251, "symmetry": "Ag", "relative_intensity": null, "raman_active": true, "kinetic_energy": "S 97%", "motion": "stretches Sb–S"}, {"frequency_cm-1": 252, "symmetry": "Au", "relative_intensity": 20, "raman_active": false, "kinetic_energy": "S 85%"}, {"frequency_cm-1": 259, "symmetry": "Au", "relative_intensity": 7, "raman_active": false, "kinetic_energy": "S 77%, Mn 17%", "motion": "stretches Mn–S"}, {"frequency_cm-1": 260, "symmetry": "Ag", "relative_intensity": null, "raman_active": true, "kinetic_energy": "S 88%", "motion": "stretches Mn–S and Sb–S"}, {"frequency_cm-1": 273, "symmetry": "Ag", "relative_intensity": null, "raman_active": true, "kinetic_energy": "S 92%"}, {"frequency_cm-1": 277, "symmetry": "Au", "relative_intensity": 6, "raman_active": false, "kinetic_energy": "S 91%"}, {"frequency_cm-1": 288, "symmetry": "Ag", "relative_intensity": null, "raman_active": true, "kinetic_energy": "S 86%", "motion": "stretches Sb–S"}, {"frequency_cm-1": 293, "symmetry": "Au", "relative_intensity": 24, "raman_active": false, "kinetic_energy": "S 83%", "motion": "stretches Sb–S"}, {"frequency_cm-1": 304, "symmetry": "Ag", "relative_intensity": null, "raman_active": true, "kinetic_energy": "S 86%", "motion": "stretches Sb–S and Mn–S"}, {"frequency_cm-1": 304, "symmetry": "Au", "relative_intensity": 26, "raman_active": false, "kinetic_energy": "S 79%", "motion": "stretches Sb–S"}, {"frequency_cm-1": 315, "symmetry": "Ag", "relative_intensity": null, "raman_active": true, "kinetic_energy": "S 87%", "motion": "stretches Mn–S and Sb–S"}, {"frequency_cm-1": 319, "symmetry": "Au", "relative_intensity": 2, "raman_active": false, "kinetic_energy": "S 81%, Mn 18%", "motion": "stretches Mn–S"}, {"frequency_cm-1": 337, "symmetry": "Au", "relative_intensity": 2, "raman_active": false, "kinetic_energy": "S 87%", "motion": "stretches Sb–S"}, {"frequency_cm-1": 338, "symmetry": "Ag", "relative_intensity": null, "raman_active": true, "kinetic_energy": "S 87%", "motion": "stretches Sb–S"}]}, "structure": {"cell": {"a": 3.906, "b": 10.227, "c": 12.167, "alpha": 93.58, "beta": 98.3, "gamma": 100.84}, "sites": [["Nd", "2i", 0.1168, 0.3446, 0.8614], ["Mn", "1a", 0, 0, 0], ["Mn", "2i", 0.2267, 0.9947, 0.3827], ["Sb", "2i", 0.273, 0.7365, 0.82], ["Sb", "2i", 0.4855, 0.6652, 0.4488], ["S", "2i", 0.0912, 0.4717, 0.6505], ["S", "2i", 0.1369, 0.0849, 0.1966], ["S", "2i", 0.1856, 0.8626, 0.5441], ["S", "2i", 0.265, 0.4405, 0.103], ["S", "2i", 0.4148, 0.821, 0.0231], ["S", "2i", 0.4834, 0.1956, 0.7101]], "relaxed_in": "r²SCAN", "starting_structure": "a measured one from the Crystallography Open Database"}, "ground_state": {"method": "r²SCAN", "program": "our DFT code", "energy_above_hull_meV_per_atom": 10, "magnetic_order_without_4f_moments": "antiferromagnetic"}, "notes_on_the_results": {"notes": ["HSE06 gave no electronic permittivity. One of its runs stopped before its end. So PBEsol stood in for HSE06, with a U of 3.9 eV on Mn. In our tests PBEsol+U's value was 8 to 34% above HSE06's in seven magnets, and 81% in one with a narrow gap, so it doesn't compare well with another crystal's in HSE06.", "The second strongest line, at 134 cm⁻¹, is 98% as strong as the strongest, so a small error could make them change places.", "The Born charges, as means over directions and each element's atoms, are 3.99 for Nd, 2.72 for Mn, 4.38 for Sb and −2.80 for S. A line's dipole needn't follow from the mean Born charges, since their principal values run from 1.35 to 4.05 for Mn, from 2.37 to 6.24 for Sb and from −4.24 to −1.76 for S.", "The polar mode at 25 cm⁻¹ is so soft that it would need more k-points than we allow.", "The remaining notes are on the crystal's structure and ground state.", "The crystal's relaxation began in space group C2/m with 21 atoms in the primitive cell, and didn't keep that symmetry.", "Without a U, the gap in r²SCAN of a compound with moments on an open d shell can be several times too narrow."]}, "run_times": {"this_property": ["Our DFT code, r²SCAN finite-difference Γ-point phonons with their ground state (42 atoms, 24 k-points, spin-polarised): 3.1 h on 16 vCPUs (Intel Xeon).", "Our DFT code, r²SCAN single point with Berry-phase polarisation, 64 runs (42 atoms, 60 k-points, spin-polarised): 35 s to 10 min each on 16 vCPUs, summing to 4.7 h.", "Our DFT code, HSE06 single point (42 atoms, 12 k-points, spin-polarised): 58 min on 16 vCPUs (AMD EPYC).", "Our DFT code, HSE06 DFPT permittivity and Born charges with their ground state, unfinished (42 atoms, 12 k-points, spin-polarised): 20 h on 32 vCPUs (Intel Xeon).", "Our DFT code, PBEsol+U single point, 2 runs (42 atoms, spin-polarised): 53 s (12 k-points) and 2.3 min (48 k-points) on 16 vCPUs (Intel Xeon).", "Our DFT code, PBEsol+U single point with band energies, 3 runs (42 atoms, 48 k-points, spin-polarised): from 2.0 min (bands at 68 k-points) to 5.9 min (bands at 52 k-points) on 16 vCPUs (AMD EPYC), summing to 10 min.", "Our DFT code, PBEsol+U DFPT permittivity and Born charges with their ground state (42 atoms, 24 k-points, spin-polarised): 32 min on 32 vCPUs (Intel Xeon).", "Together these used 802 vCPU-hours."]}}